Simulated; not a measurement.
{"formula": "Pb2UTeO8", "space_group": "P2_1/c", "property": "dielectric response", "method": {"name": "r²SCAN perturbation theory, at 0 K", "program": "dft", "known_error": "In our tests of r²SCAN on salts of Pb or Bi, without spin–orbit coupling, the static permittivity was typically 17% from the measured one and up to 68% (12 crystals), and no electronic permittivity under 10 was compared with a measurement, but no tested crystal had Pa or a heavier actinide."}, "notes": ["The indices and the reflectance, at normal incidence, hold well below the gap and above the vibrations, and the polarisability is by Clausius and Mossotti's relation. A single permittivity is a mean over directions, and the single index and the reflectance follow from the mean electronic permittivity. The principal indices are listed lowest first, and the birefringence is their spread.", "Tensors have x along a and y in the plane of a and b, and a Born tensor is that of the atom at its site's listed position, with a row for each direction of the field. An element's sites are numbered in the structure's order.", "The listed frequencies are harmonic, at Γ and transverse, with each degenerate set given once. Stability away from Γ wasn't calculated.", "The remaining notes are on the crystal's structure and ground state.", "Where empty 5f levels set the gap, that in r²SCAN can be far narrower than a hybrid functional's, and we haven't tested it against measurement.", "With spin–orbit coupling a gap in r²SCAN is usually too narrow, so it needn't be nearer the real one than the gap without."], "values": {"static_permittivity": 21.6, "electronic_permittivity": 4.89, "ionic_permittivity": 16.7, "refractive_index": 2.21, "principal_refractive_indices": [2.182, 2.208, 2.245], "birefringence": 0.063, "reflectance_below_the_gap": 0.142, "electronic_polarisability_Å3_per_formula_unit": 24.2, "static_permittivity_tensor": [[25.1, 0, -4.9], [0, 20.6, 0], [-4.9, 0, 19.1]], "electronic_permittivity_tensor": [[5.04, 0, 0.01], [0, 4.88, 0], [0.01, 0, 4.76]], "born_charges_e": [{"site": "Pb", "mean": 3.41, "tensor": [[4.08, -0.63, 0.04], [-0.03, 3.1, 0.3], [-0.23, 0.16, 3.05]]}, {"site": "U", "mean": 6.13, "tensor": [[6.32, 0.11, 0.31], [0.32, 6.11, 0.2], [0.39, 0.24, 5.97]]}, {"site": "Te", "mean": 5.82, "tensor": [[5.51, -0.05, 0.09], [-1.18, 6.1, 0.29], [0.98, 0.45, 5.84]]}, {"site": "O1", "mean": -2.49, "tensor": [[-2.09, -0.41, 0.28], [-0.29, -1.36, 0.06], [0.34, 0.18, -4.03]]}, {"site": "O2", "mean": -2.48, "tensor": [[-2.01, 0.28, 0.36], [0.26, -4.04, -0.17], [0.17, -0.07, -1.39]]}, {"site": "O3", "mean": -2.06, "tensor": [[-3.15, -0.88, -1.03], [-1.1, -1.67, -0.35], [-1.04, -0.22, -1.35]]}, {"site": "O4", "mean": -2.36, "tensor": [[-2.74, 0, 0.16], [-0.09, -2.14, -0.52], [0.07, -0.37, -2.19]]}], "infrared_active_frequencies_cm-1": [44, 51, 54, 71, 73, 85, 92, 94, 95, 134, 134, 171, 172, 202, 206, 232, 237, 245, 252, 262, 266, 282, 286, 335, 338, 370, 373, 387, 387, 439, 443, 574, 577, 582, 585, 627, 628, 730, 758], "permittivity_that_each_adds": [0.43, 0.74, 0.92, 0.73, 1.98, 0.02, 0.23, 2.3, 0.17, 0.06, 2.02, 0.3, 0.23, 0.4, 0.13, 0.32, 0.99, 0.31, 0.15, 0.78, 0.09, 0.17, 0.01, 0.3, 0.05, 0.58, 0.15, 0.57, 0.08, 0.12, 0.15, 0.15, 0.02, 0.35, 0.22, 0.01, 0.1, 0.34, 0.04], "other_optical_frequencies_cm-1": [54, 64, 67, 73, 89, 101, 109, 173, 196, 202, 223, 248, 252, 262, 265, 265, 331, 370, 416, 419, 434, 435, 511, 552, 575, 576, 692, 706, 779, 782], "highest_polar_longitudinal_frequency_cm-1": 825}, "structure": {"cell": {"a": 5.769, "b": 7.809, "c": 7.965, "beta": 90.81}, "sites": [["Pb", "4e", 0.4951, 0.1657, 0.6856], ["U", "2a", 0, 0, 0], ["Te", "2c", 0, 0, 0.5], ["O", "4e", 0.1097, 0.0274, 0.7317], ["O", "4e", 0.1296, 0.7304, 0.9961], ["O", "4e", 0.2949, 0.0662, 0.0659], ["O", "4e", 0.297, 0.0826, 0.4344]], "relaxed_in": "r²SCAN", "starting_structure": "a measured one from the Crystallography Open Database"}, "ground_state": {"method": "r²SCAN", "program": "dft", "energy_above_hull_meV_per_atom": 0, "magnetic_order": "none"}, "notes_on_the_results": {"notes": ["Of the 16.7 that the ions add to the mean permittivity, 2.30 comes from the vibration at 94 cm⁻¹ (kinetic energy 41% Pb, 41% U and 12% O), 2.02 from that at 134 cm⁻¹ (38% O, 36% Te, 15% U and 10% Pb) and 1.98 from that at 73 cm⁻¹ (60% Pb, 18% U and 13% Te). The lowest vibration that adds 0.1 or more is at 44 cm⁻¹ (82% Pb), and adds 0.43. The polar vibrations' mean frequency, weighted by what each adds and taken over inverse squares, is 95 cm⁻¹.", "The lowest optical vibration's kinetic energy is 82% Pb, and the highest one's 100% O.", "The structure's symmetry forbids piezoelectricity."]}, "run_times": {"this_property": ["r²SCAN DFPT Γ-point phonons, permittivity and Born charges with their ground state (24 atoms, 48 k-points, 192-point k-mesh for the field's response in a reduced basis): 4.1 min on one H100 GPU."]}}